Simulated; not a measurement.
{"formula": "Ca2Pd4Ge3Si", "space_group": "P-4m2", "property": "electric field gradients and quadrupole couplings", "method": {"name": "r²SCAN", "program": "our DFT code", "known_error": "In our tests on 74 crystals, 83 quadrupole couplings of various elements lay typically 10% from the measured ones, and within 25% four times in five, though small ones can be far off."}, "notes": ["The gradients are for atoms at rest. Vzz is the tensor's principal value of largest size. A coupling is the size of eQVzz/h, for the isotope's tabulated quadrupole moment Q (Stone, IAEA, INDC(NDS)-0833, 2021). A site's number counts its element's sites in the structure's order."], "caution": "Some of these results are doubtful; see the notes after them.", "structure": {"cell": {"a": 4.239, "c": 10.254}, "sites": [["Ca", "2g", 0, 0.5, 0.2548], ["Pd", "1a", 0, 0, 0], ["Pd", "1b", 0.5, 0.5, 0], ["Pd", "2g", 0, 0.5, 0.6255], ["Ge", "1c", 0.5, 0.5, 0.5], ["Ge", "2g", 0, 0.5, 0.8689], ["Si", "1d", 0, 0, 0.5]], "relaxed_in": "r²SCAN", "starting_structure": "a calculated one from the Alexandria database"}, "values": {"sites": {"Ca": {"Vzz_1e21_V_per_m2": 0.63, "asymmetry": 0.27, "Vzz_axis": "along c", "isotope": "43Ca", "quadrupole_coupling_size_MHz": 0.619, "highest_NQR_line_MHz": 0.132}, "Pd1": {"Vzz_1e21_V_per_m2": 3.15, "asymmetry": 0.0, "isotope": "105Pd", "quadrupole_coupling_size_MHz": 50.3, "highest_NQR_line_MHz": 15.1}, "Pd2": {"Vzz_1e21_V_per_m2": 3.2, "asymmetry": 0.0, "isotope": "105Pd", "quadrupole_coupling_size_MHz": 51.0, "highest_NQR_line_MHz": 15.3}, "Pd3": {"Vzz_1e21_V_per_m2": -1.45, "asymmetry": 0.1, "isotope": "105Pd", "quadrupole_coupling_size_MHz": 23.2, "highest_NQR_line_MHz": 6.95}, "Ge1": {"Vzz_1e21_V_per_m2": -9.41, "asymmetry": 0.0, "isotope": "73Ge", "quadrupole_coupling_size_MHz": 44.6, "highest_NQR_line_MHz": 7.44}, "Ge2": {"Vzz_1e21_V_per_m2": -0.89, "asymmetry": 0.01, "isotope": "73Ge", "quadrupole_coupling_size_MHz": 4.23, "highest_NQR_line_MHz": 0.705}, "Si": {"Vzz_1e21_V_per_m2": -3.6, "asymmetry": 0.0}}}, "ground_state": {"method": "r²SCAN", "program": "our DFT code", "energy_above_hull_meV_per_atom": 46, "magnetic_order": "none"}, "notes_on_the_results": {"notes": ["The gradient at Pd1, Pd2 and Pd3 is what is left of large parts that cancel. In our repeats of gradients over 0.3 × 10²¹ V/m² that passed our other checks, our DFT code's and VASP's sizes differed by over a quarter at 3 of 36 sites of Pd and 12 of 55 of Pt.", "At Pd1, Pd2, Pd3, Ge1, Ge2 and Si, a coarser mesh of k-points may change the gradient by up to a quarter, or by 0.04 × 10²¹ V/m² where it is small."]}, "run_times": {"this_property": ["Our DFT code, r²SCAN single point with electric field gradients (10 atoms, 2,250 k-points): 25 s on 16 vCPUs (AMD EPYC).", "Our DFT code, r²SCAN single point with electric field gradients (10 atoms, 968 k-points): 37 s on 4 vCPUs (AMD EPYC).", "Together these used 9.1 vCPU-minutes."]}}